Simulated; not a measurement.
{"formula": "Dy3Ni19B10", "space_group": "C2/m", "property": "plasma frequency and Fermi velocity", "method": {"name": "r²SCAN", "program": "Our DFT code and BoltzTraP2 26.3.1", "known_error": "In our tests on 28 metals, its plasma frequencies missed the measured ones by 13% in the median and were mostly too high, most of all in the magnets Fe and FeSn, at 1.7 and 2.6 times the measured."}, "notes": ["BoltzTraP2 interpolated the bands from 4057 irreducible k-points. The sums over the Fermi surface are at 300 K, without spin–orbit coupling. The plasma frequency is Drude's, unscreened. All electrons are taken to have one mean free path λ, which isn't calculated. Correlations that make electrons heavier are left out.", "The remaining notes are on the crystal's structure and ground state.", "Dy is calculated as trivalent, with its 4f electrons held in the core, so their moment and levels are left out. Its PAW file is pslibrary's, regenerated with an added f projector that was set by agreement with VASP."], "structure": {"cell": {"a": 13.05, "b": 8.656, "c": 5.723, "beta": 91.45}, "sites": [["Dy", "2a", 0, 0, 0], ["Dy", "4i", 0.3741, 0, 0.6122], ["Ni", "2c", 0, 0, 0.5], ["Ni", "4i", 0.1624, 0, 0.7023], ["Ni", "4i", 0.1834, 0, 0.2702], ["Ni", "4i", 0.3781, 0, 0.1252], ["Ni", "8j", 0.0298, 0.2584, 0.6988], ["Ni", "8j", 0.1278, 0.2498, 0.074], ["Ni", "8j", 0.2184, 0.2636, 0.6984], ["B", "4g", 0, 0.3826, 0], ["B", "8j", 0.118, 0.182, 0.4302], ["B", "8j", 0.2457, 0.104, 0.9742]], "relaxed_in": "r²SCAN", "starting_structure": "a calculated one from the Materials Project"}, "values": {"plasma_frequency_eV": 2.05, "rms_fermi_velocity_1e5_m_per_s": 1.77, "resistivity_times_mean_free_path_1e-16_ohm_m2": 22.6, "lowest_plasma_frequency_eV": 1.86, "highest_plasma_frequency_eV": 2.18, "resistivity_times_mean_free_path_along_best_axis_1e-16_ohm_m2": 20.2, "resistivity_times_mean_free_path_along_worst_axis_1e-16_ohm_m2": 26.6}, "ground_state": {"method": "r²SCAN", "program": "our DFT code", "energy_above_hull_meV_per_atom": 7, "magnetic_order_without_4f_moments": "none"}, "notes_on_the_results": {"notes": ["The plasma frequency is 2.18 eV at 4° from [101], 2.09 along b and 1.86 at 27° from c, with a root mean square of 2.05. On their own k-mesh, these sums have 0.52 states per eV and atom at the Fermi level.", "The resistivity times λ is 20.2 × 10⁻¹⁶ Ω m² at 5° from [101], 21.8 along b and 26.6 at 27° from c, with a harmonic mean of 22.6."]}, "run_times": {"this_property": ["Our DFT code, r²SCAN single point with band energies, 22 runs (32 atoms, 160 k-points): from 37 s (bands at 76 k-points) to 2.5 min (bands at 406 k-points) on 16 vCPUs, summing to 35 min.", "BoltzTraP2, band interpolation and Boltzmann transport, 4 runs (32 atoms, 11 bands): from 3 s (76 irreducible k-points) to 8 s (1,376 irreducible k-points) on 4 vCPUs (Intel Xeon), summing to 18 s.", "BoltzTraP2, band interpolation and Boltzmann transport (32 atoms, 11 bands, 4,057 irreducible k-points): 42 s on 32 vCPUs (Intel Xeon).", "Together these used 9.7 vCPU-hours."]}}